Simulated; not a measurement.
{"formula": "Ba2Pt2In", "space_group": "C2/c", "property": "relaxed structure and formation energy", "method": {"name": "r²SCAN", "program": "our DFT code", "known_error": "On alloys and other crystals with few anions or none in our tests, it missed measured formation enthalpies by 0.05 eV per atom and volumes by 1.5% on average. Its competing phases and elements may have used one too. Put on one zero, their energies agreed within 0.13 meV per atom in nine of ten, but about one magnetic run in fifty ended in another state."}, "notes": ["A learned potential took the relaxation's first steps, and DFT finished it. No distortion of lower symmetry was looked for, except any that an order of spins or orbitals brings, so the crystal may be unstable against one.", "The values with spin–orbit coupling rest on a further run, with no atom moved. All the others leave it out. In our tests on six compounds, our DFT code and VASP differed by 0.01 eV per atom on average in the coupling's effect on the formation energy.", "The hull is built from a list of measured and predicted phases of these elements, in the same method. Most of those were relaxed by a learned potential and then loosely by DFT, which in a few left the potential's cell as it was.", "In our tests the cohesive energies of 22 transition metals missed by 0.4 eV per atom on average, and a compound carries its elements' errors in proportion.", "The states at the Fermi level are averaged over about 0.1 eV.", "The formation energy is relative to bcc Ba, fcc Pt and tetragonal In.", "Our list of phases has no other structure of this formula, so none was compared."], "values": {"formation_energy_eV_per_atom": -0.848, "energy_above_hull_meV_per_atom": 5, "cohesive_energy_eV_per_atom": 4.41, "band_gap_eV": 0.0, "states_at_fermi_level_per_eV_per_atom": 0.3, "unenhanced_sommerfeld_coefficient_mJ_per_K2_per_mol_of_atoms": 0.72, "density_g_per_cm3": 9.37, "volume_Å3_per_atom": 27.63, "magnetic_order": "none", "formation_energy_with_spin_orbit_eV_per_atom": -0.811, "band_gap_with_spin_orbit_eV": 0.0, "states_at_fermi_level_with_spin_orbit_per_eV_per_atom": 0.3, "dimensions_of_bonding": 3, "is_polar": false, "nearest_neighbours_Å": {"Pt–Pt": 2.77, "Pt–In": 2.82, "Ba–Pt": 3.3}, "neighbours": {"Ba": "6 Pt at 3.30 to 3.40 Å, 4 In at 3.62 to 3.81 Å and 5 Ba at 3.88 to 4.03 Å", "Pt": "1 Pt at 2.77 Å, 2 In at 2.82 and 2.83 Å and 6 Ba at 3.30 to 3.40 Å [1 more Pt at 3.39 Å]", "In": "4 Pt (2 at 2.82 and 2 at 2.83 Å) and 8 Ba at 3.62 to 3.81 Å [icosahedron]"}, "lowest_mixture_of_other_formulas": [{"formula": "BaPtIn", "space_group": "P2_13", "share_of_atoms": 0.6, "formation_energy_eV_per_atom": -0.826, "structure_is_from": "Alexandria"}, {"formula": "BaPt", "space_group": "P6_3/mmc", "share_of_atoms": 0.4, "formation_energy_eV_per_atom": -0.893, "structure_is_from": "the Materials Project"}], "energy_above_that_mixture_meV_per_atom": 5}, "structure": {"cell": {"a": 10.585, "b": 6.315, "c": 8.481, "beta": 102.9}, "sites": [["Ba", "8f", 0.1462, 0.1418, 0.1441], ["Pt", "8f", 0.1381, 0.3627, 0.5014], ["In", "4e", 0, 0.6237, 0.25]], "relaxed_in": "r²SCAN", "before_relaxation": {"source": "a calculated one, made by putting other elements into a structure from the Materials Project or the Crystallography Open Database and relaxing it with the learned potential PET-OMat", "space_group": "C2/c", "cell": {"a": 10.694, "b": 6.395, "c": 8.59, "beta": 102.69}, "sites": [["Ba", "8f", 0.1458, 0.1422, 0.1438], ["Pt", "8f", 0.1409, 0.36, 0.5002], ["In", "4e", 0, 0.6222, 0.25]]}}, "notes_on_the_results": {"notes": ["The relaxed crystal is itself among the listed phases, one built by analogy with a form of Sr₂Pt₂In.", "No lower state came from starting with parallel spins."]}, "run_times": {"relaxation_and_ground_state": ["The learned potential PET-MAD, first guess at the structure, which DFT may not use (10 atoms): 15 s on 4 vCPUs (AMD EPYC).", "Our DFT code, r²SCAN single point, 5 runs (10 atoms): from 13 s (30 k-points, spin-polarised) to 33 s (320 k-points) on 4 vCPUs, summing to 1.7 min.", "Our DFT code, r²SCAN relaxation (10 atoms, 144 k-points, 5 steps): 63 s on 4 vCPUs (Intel Xeon Platinum 8259CL).", "Our DFT code, r²SCAN single point with band energies (10 atoms, 192 k-points, bands at 234 k-points): 48 s on 16 vCPUs (AMD EPYC).", "Our DFT code, r²SCAN single point with density of states (10 atoms, 75 k-points, 600-point k-mesh for the density of states): 34 s on 4 vCPUs (AMD EPYC).", "Our DFT code, r²SCAN+SOC single point with density of states (10 atoms, 75 k-points, 600-point k-mesh for the density of states): 4 s on one H100 GPU.", "Together these used 27 vCPU-minutes and 4 s of an H100."]}}